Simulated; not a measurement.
{"formula": "BaSrSnBr6", "space_group": "P4_2nm", "property": "electric field gradients and quadrupole couplings", "method": {"name": "r²SCAN+rVV10", "program": "dft", "known_error": "In our tests on 74 crystals, 83 quadrupole couplings of various elements lay typically 10% from the measured ones, and within 25% four times in five, though small ones can be far off."}, "notes": ["The gradients are for atoms at rest. Vzz is the tensor's principal value of largest size. A coupling is the size of eQVzz/h, for the isotope's tabulated quadrupole moment Q (Stone, IAEA, INDC(NDS)-0833, 2021). A site's number counts its element's sites in the structure's order.", "Spin–orbit coupling is left out, which can move the gradients at and beside Sn. In our tests it moved some heavy elements' by next to nothing, and Bi's in Bi₂Se₃ by over half.", "The remaining notes are on the crystal's structure and ground state.", "The gap of a halide in r²SCAN+rVV10 is typically 25 to 35% too narrow, by our tests.", "With spin–orbit coupling a gap in r²SCAN+rVV10 is usually too narrow, so it needn't be nearer the real one than the gap without."], "caution": "Some of these results are doubtful; see the notes after them.", "structure": {"cell": {"a": 7.124, "c": 14.078}, "sites": [["Ba", "2a", 0, 0, 0], ["Sr", "2a", 0, 0, 0.3334], ["Sn", "2a", 0, 0, 0.6674], ["Br", "4c", 0.1861, 0.1861, 0.5031], ["Br", "4c", 0.1992, 0.1992, 0.8231], ["Br", "4c", 0.2049, 0.2049, 0.1744]], "relaxed_in": "r²SCAN+rVV10", "starting_structure": "a calculated one from the Alexandria database"}, "values": {"sites": {"Ba": {"Vzz_1e21_V_per_m2": 4.24, "asymmetry": 0.41, "isotope": "137Ba", "quadrupole_coupling_size_MHz": 24.2, "highest_NQR_line_MHz": 12.4}, "Sr": {"Vzz_1e21_V_per_m2": -1.74, "asymmetry": 0.92, "isotope": "87Sr", "quadrupole_coupling_size_MHz": 12.8, "highest_NQR_line_MHz": 1.98}, "Sn": {"Vzz_1e21_V_per_m2": -1.4, "asymmetry": 0.51}, "Br1": {"Vzz_1e21_V_per_m2": 11.3, "asymmetry": 0.78, "Vzz_axis": "towards a neighbouring Sn", "isotope": "79Br", "quadrupole_coupling_size_MHz": 84.2, "highest_NQR_line_MHz": 46.2}, "Br2": {"Vzz_1e21_V_per_m2": 13.3, "asymmetry": 0.77, "Vzz_axis": "towards a neighbouring Sn", "isotope": "79Br", "quadrupole_coupling_size_MHz": 99.5, "highest_NQR_line_MHz": 54.4}, "Br3": {"Vzz_1e21_V_per_m2": 14.4, "asymmetry": 0.66, "Vzz_axis": "towards a neighbouring Sn", "isotope": "79Br", "quadrupole_coupling_size_MHz": 107, "highest_NQR_line_MHz": 57.4}}}, "ground_state": {"method": "r²SCAN+rVV10", "program": "dft", "energy_above_hull_meV_per_atom": 98, "magnetic_order": "none"}, "notes_on_the_results": {"notes": ["By Löwdin's projections, Br1's p orbital along the axis of Vzz holds 1.73 electrons, and the two across it 1.85 each on average; Br2's p orbital along the axis of Vzz holds 1.72 electrons, and the two across it 1.86 each on average; Br3's p orbital along the axis of Vzz holds 1.71 electrons, and the two across it 1.87 each on average. These counts move charge from anions to cations, so they compare only between sites with like neighbours, and to about 0.03 electron. In our tests an imbalance of under 0.2 electron followed the gradient poorly.", "Where the asymmetry is near 1, Vzz's sign and axis say little."]}, "run_times": {"this_property": ["r²SCAN+rVV10 single point with electric field gradients (18 atoms, 64 k-points): 20 s on 4 vCPUs (AMD EPYC).", "r²SCAN+rVV10 single point (18 atoms, 64 k-points): 31 s on 4 vCPUs (AMD EPYC).", "Together these used 3.4 vCPU-minutes."]}}